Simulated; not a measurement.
{"capacitor": "A film of polar (Pca2₁) Hf₀.₅Zr₀.₅O₂ (111), 4 cation planes thick, at the polar bulk's lattice, between Ir(111) electrodes", "model": "It's a periodic stack at 0 K, which starts as one domain with abrupt, coherent interfaces, though the search may move their outermost anions. One slab of the electrode joins the film's top to the next image's bottom, which shorts the capacitor. The cell's area is 45.3 Å², each plane has 4 of the film's cations, and the electrodes are strained onto it. The alloy is one ordered arrangement, with the same composition in every layer, so its gap can differ from a random alloy's. Unless a change is named, the film starts stoichiometric, with each face ending in a whole plane of O, one for each outermost cation. Its polar axis is at about 55° to its normal. Polarisation is counted from the cubic fluorite's, with every O kept between its two planes of cations.", "method": "Plane-wave PAW DFT in VASP 6.6.1 at 520 eV, with 4 irreducible k-points, Gaussian smearing of 0.15 eV and no spin. For each face the learned potential PET-MAD proposed structures, from a basin-hopping search of the registry and the outermost atoms' places, at one orientation of the electrode. Where it found several low ones, they were ranked by three DFT steps each, in a film of 4 cation planes whose middle was held as in the bulk. The whole stack's atoms and its third cell vector were then relaxed in r²SCAN+rVV10, with PET-MAD proposing the steps. Every other method is a single point on that structure. A barrier is the distance from the Fermi level to the film's band edge, extrapolated to its outermost cations along the straight line of the electrostatic potential at its middle's atoms, whose slope is the field. In a polar (001) fluorite that line is fitted with a tail from each face, which falls to 31% a plane, so its field is the one that the middle would have without the faces' distortions. r²SCAN+rVV10's edges are those of a crystal that repeats the film's middle, on a Γ-centred mesh and without spin–orbit coupling. Each other method's edges are those, moved by its difference from r²SCAN+rVV10 in the bulk. r²SCAN+rVV10, PBEsol, LDA and RPBE, whose gaps are too small, are each self-consistent in the whole stack. The values with HSE06's edges keep r²SCAN+rVV10's potential and Fermi level in the stack. The polarisation is the Berry phase of the crystal that repeats the middle, and the displacement field adds the electrons' response to the film's field, by PBEsol's optical permittivity. A layer's offset is null where it lacks a fifth or more of the bulk's anions. A contact is a pair within 1.2 times the sum of its covalent radii, and isn't a bond where anions lie between two metals.", "known_errors": "These ideal interfaces miss our marks against measured ones, which are rough, oxidised and full of defects. Our 52 barriers with HSE06's edges are a mean of 0.6 eV (28%) off, counting three that we couldn't calculate as wholly wrong, and their changes between electrodes 0.47 eV (94%), with 71% of signs right. In GaN the Fermi level always came out too near the valence band, by up to 1.2 eV. In our own tests, HSE06 in the whole stack differed from its edges alone by a mean of 0.15 eV, and by up to 0.7 (25%). An electrode twice as thick moved two stacks' barriers by up to 0.07 eV (3%), and Quantum ESPRESSO matched VASP's PBEsol barriers to a mean of 0.01 eV (under 1%). The barriers' changes on switching also miss our mark. Eight are a mean of 0.7 eV (130%) from measured ones, which is worse than guessing no change. SrRuO₃'s screening length on BaTiO₃ is 2.1 and 3.4 times two measured ones. An electrode twice as thick moved two stacks' changes by 0.05 eV (14 and 10%). Faces of nearly the same energy can have very different barriers, and the search can miss a lower one. Between HfO₂, Hf₀.₅Zr₀.₅O₂ and ZrO₂ on one electrode, beyond the usual shift between those films, 30% of the barriers differed by over 0.25 eV (14% of their mean), and the worst by 2.5 eV, which can reverse the change on switching. So such a difference may come from the face that was found, and not from the film or electrode.", "numerical_checks": "The relaxation took 4 DFT points, and left a largest force of 0.030 eV/Å. A single point with spin ended with no moment over 0.05 µB.", "doubts": ["Some of these results are doubtful; see the notes after them."], "the_film's_bulk": {"lattice": "stress-free", "atoms_in_its_cell": 12, "that_cell's_r²SCAN+rVV10_edges_A": [5.245, 5.035, 5.057], "angles_deg": [90.0, 90.0, 90.0], "gaps_eV": {"r²SCAN+rVV10": 4.59, "PBEsol": 4.03, "LDA": 3.97, "RPBE": 4.14, "TASK": 5.33, "HSE06": 5.75}, "the_polar_phase's_r²SCAN+rVV10_polarisation_across_the_film_uC_per_cm2": 31.9, "its_PBEsol_optical_permittivity": 5.31}, "the_electrodes": {"crystal": "fcc Ir", "face": "Ir(111)", "r²SCAN+rVV10_bulk_a_b_c_A": [3.847, 3.847, 3.847], "principal_strains_to_fit_the_film_percent": [1.8, -0.8], "atomic_planes": 5, "atoms_in_its_first_plane": {"Ir": 7}}, "polarised_upwards": {"outcome": "It stays polar, with 109% of the bulk's polarisation across its middle.", "between_the_outermost_cation_planes_A": 8.82, "r²SCAN+rVV10_in_the_middle": {"upward_polarisation_of_its_structure_at_no_field_uC_per_cm2": 34.6, "strain_across_the_film_percent": 0.2}, "r²SCAN+rVV10_cation_planes_from_the_bottom": {"height_A": [0.0, 2.95, 5.89, 8.82], "cations'_offset_above_their_layer's_anions_A": [0.14, 0.19, 0.17, 0.24], "that_offset_in_the_bulk_A": [0.17, 0.17, 0.17, 0.17], "states_at_the_Fermi_level_per_eV_and_cation": [0.053, 0.0033, 0.0043, 0.074], "nearest_phase_of_each_layer": ["polar upwards", "polar upwards", "polar upwards", "polar upwards, but distorted"], "cations'_mean_Bader_charge_e": [2.6, 2.67, 2.67, 2.55]}, "r²SCAN+rVV10_interfaces": {"bottom": {"outermost_cations_to_the_electrode's_first_plane_A": 2.95, "that_plane's_buckling_A": 0.16, "outermost_non-metals'_heights_beyond_those_cations_A": {"O": [0.43, 0.77, 0.87, 1.02]}, "contacts_from_the_film_to_the_electrode": [{"pair": "O–Ir", "per_nm2": 8.8, "shortest_and_mean_A": [1.98, 2.14]}, {"pair": "Hf–Ir", "per_nm2": 15.5, "shortest_and_mean_A": [2.98, 3.45]}, {"pair": "Zr–Ir", "per_nm2": 13.3, "shortest_and_mean_A": [3.06, 3.39]}], "Bader_charge_of_the_electrode's_nearer_half_e_per_nm2": 0.75, "outermost_non-metals'_mean_Bader_charges_e": {"O": -1.21}, "search": "PET-MAD relaxed 192 structures, and DFT tried 2. In J/m² over the chosen one they had 0.00, 0.03 in r²SCAN+rVV10, roughly, and 0.00, 0.07 on PET-MAD."}, "top": {"outermost_cations_to_the_electrode's_first_plane_A": 2.77, "that_plane's_buckling_A": 0.18, "outermost_non-metals'_heights_beyond_those_cations_A": {"O": [-0.32, 0.62, 0.72, 0.78]}, "contacts_from_the_film_to_the_electrode": [{"pair": "O–Ir", "per_nm2": 6.6, "shortest_and_mean_A": [2.03, 2.09]}, {"pair": "Zr–Ir", "per_nm2": 15.5, "shortest_and_mean_A": [2.88, 3.31]}, {"pair": "Hf–Ir", "per_nm2": 13.3, "shortest_and_mean_A": [2.94, 3.28]}], "Bader_charge_of_the_electrode's_nearer_half_e_per_nm2": -1.39, "outermost_non-metals'_mean_Bader_charges_e": {"O": -1.24}, "search": "PET-MAD relaxed 192 structures, and DFT tried 3. In J/m² over the chosen one they had 0.00, 0.08, 0.00 in r²SCAN+rVV10, roughly, and 0.00, 0.04, 0.06 on PET-MAD."}}, "r²SCAN+rVV10_structure": {"formula": "O32Hf8Zr8Ir35", "cell_A": [[-3.486, 6.227, 0.0], [-7.27, 0.0, 0.0], [0.416, 0.4, 23.351]], "atoms_x_y_z_A": "Ir -5.40 1.31 -5.20; Ir -9.48 4.85 -5.14; Ir -7.46 3.06 -5.13; Ir -0.78 0.40 -5.12; Ir -6.86 5.74 -5.12; Ir -4.81 3.97 -5.11; Ir -2.78 2.20 -5.10; Ir -6.45 0.15 -3.02; Ir -5.86 2.77 -2.99; Ir -7.92 4.56 -2.99; Ir -3.88 1.01 -2.98; Ir -1.23 1.87 -2.92; Ir -3.30 3.70 -2.89; Ir -5.34 5.45 -2.86; O -7.92 4.48 -1.02; O -1.09 1.64 -0.87; O -3.33 4.13 -0.77; O -5.51 5.34 -0.53; O -5.66 1.16 -0.43; Hf -3.55 6.18 -0.18; Zr -5.21 3.15 -0.02; Zr -7.41 6.21 -0.02; Hf -8.98 3.22 0.23; O -3.45 1.99 0.55; O -9.09 5.31 0.95; O -7.00 3.06 1.02; O -0.69 0.40 1.68; O -4.60 3.75 1.94; O -6.84 6.19 2.08; O -1.89 3.19 2.34; O -5.49 1.16 2.74; Hf -3.57 2.01 2.78; Zr -7.30 2.08 2.90; Zr -8.69 5.26 3.01; Hf -5.18 5.34 3.09; O -6.94 4.09 3.54; O -1.79 1.18 3.83; O -3.25 5.13 3.91; O -4.15 2.54 4.65; O -8.05 5.89 4.92; O -6.84 2.06 5.07; O -5.35 5.32 5.25; O -8.98 3.28 5.67; Hf -7.03 4.12 5.72; Zr -3.55 4.18 5.84; Zr -1.41 1.14 5.94; Hf -5.16 1.22 6.08; O -10.39 6.20 6.51; O -5.31 3.32 6.80; O -3.21 1.12 6.89; O -7.73 4.81 7.47; O -7.94 1.80 7.85; O -3.14 4.17 7.99; O -5.33 1.25 8.26; O -5.16 5.52 8.50; Hf -7.05 0.04 8.68; Hf -8.68 3.36 8.84; Zr -3.54 0.03 8.85; Zr -4.86 3.27 8.91; O -3.00 2.12 9.44; O -6.77 3.70 9.54; O -8.86 5.36 9.60; Ir -2.42 2.52 11.48; Ir -7.63 0.75 11.55; Ir -6.99 3.45 11.58; Ir -4.41 4.35 11.60; Ir -9.05 5.25 11.62; Ir -5.00 1.67 11.64; Ir -6.43 6.13 11.66; Ir -8.10 2.27 13.72; Ir -2.85 4.03 13.75; Ir -7.52 4.92 13.78; Ir -6.08 0.47 13.78; Ir -5.48 3.16 13.79; Ir -3.45 1.38 13.82; Ir -4.89 5.84 13.82; Ir -6.55 1.98 16.00; Ir -8.58 3.76 16.00; Ir -4.51 0.20 16.00; Ir -3.35 5.54 16.01; Ir -3.93 2.88 16.01; Ir -1.89 1.10 16.01; Ir -5.96 4.65 16.01"}}, "notes_on_the_results": {"doubts": ["The film is too thin to have a bulk-like middle, so no barrier or field is given, and its polarisation is rough."]}, "run_times": ["r²SCAN+rVV10 relaxation of the film's bulk crystal in VASP (12 atoms): 830 s on 32 vCPUs (AMD EPYC).", "r²SCAN+rVV10, PBEsol, LDA, RPBE, TASK band edges of the film's bulk crystal in VASP (12 atoms): 117 s on 32 vCPUs (AMD EPYC).", "HSE06 band edges of the film's bulk crystal in VASP (12 atoms): 3,415 s on 32 vCPUs (AMD EPYC).", "r²SCAN+rVV10 Berry phases and PBEsol optical permittivity of the film's bulk crystal in VASP (12 atoms): 938 s on 32 vCPUs (AMD EPYC).", "r²SCAN+rVV10 relaxation of an electrode's bulk crystal in VASP (4 atoms): 359 s on 16 vCPUs (AMD EPYC).", "search for an interface's structure with the learned potential PET-MAD, 2 runs (71 atoms): 267 to 488 s each on 32 vCPUs (AMD EPYC, Intel Xeon).", "first relaxation of a capacitor with the learned potential PET-MAD, 4 runs (83 atoms): 11 to 13 s each on 8 vCPUs (Intel Xeon).", "r²SCAN+rVV10 relaxation of a capacitor in VASP, with steps from PET-MAD, 5 runs (83 atoms): 1,301 to 1,816 s each on 32 vCPUs (AMD EPYC, Intel Xeon).", "r²SCAN+rVV10 single point of a capacitor in VASP, with Bader charges by critic2 (83 atoms): 583 s on 32 vCPUs (AMD EPYC).", "PBEsol, LDA, RPBE single points of a capacitor in VASP (83 atoms): 544 s on 32 vCPUs (Intel Xeon).", "PBEsol single point of a capacitor in VASP (83 atoms): 427 s on 32 vCPUs (Intel Xeon).", "r²SCAN+rVV10 single point of a capacitor with spin in VASP (83 atoms): 699 s on 32 vCPUs (AMD EPYC).", "TASK single point of a capacitor in VASP (83 atoms): 377 s on 32 vCPUs (AMD EPYC).", "r²SCAN+rVV10 band edges and Berry phase of a crystal that repeats the film's middle in VASP (12 atoms): 91 s on 32 vCPUs (AMD EPYC)."]}